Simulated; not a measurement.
{"formula": "IrSb3", "space_group": "Im-3", "property": "sound speeds, the Debye temperature, and rough estimates of the thermal conductivity", "method": {"name": "Christoffel's equation for sound, starting from the crystal as relaxed in LAK", "program": "VASP 6.6.1", "run_in": "LAK", "by_quantity": ["Debye temperature, longitudinal speed of sound, transverse speed of sound: LAK, from the elastic constants"], "in_general": "The elastic constants, from strained cells in the ground state's own method, give the speeds and the Debye temperature. Cahill's model gives the conductivity of a glass, and Slack's formula a rough one for the crystal, with no scattering calculated and the anharmonicity guessed from Poisson's ratio. In our test on 51 measured crystals, with r²SCAN's elastic constants, Slack's was typically off by a factor of 2.6, either way. The ground state's own program gives the stresses. Our own scripts fit the elastic constants to them, and apply the published formulas."}, "structure": {"cell": {"a": 9.475}, "sites": [["Ir", "8c", 0.25, 0.25, 0.25], ["Sb", "24g", 0, 0.1534, 0.3394]], "relaxed_in": "LAK", "starting_structure": "a measured one from the Crystallography Open Database"}, "values": {"longitudinal_sound_speed_of_a_polycrystal_in_km/s": 4.51, "shear_sound_speed_of_a_polycrystal_in_km/s": 2.69, "Debye_mean_of_the_sound_speeds_in_km/s": 2.97, "highest_sound_speed_in_any_direction_in_km/s": 4.7, "lowest_sound_speed_in_any_direction_in_km/s": 2.54, "acoustic_impedance_of_a_polycrystal_in_MRayl": 39.2, "Debye_temperature_from_the_elastic_constants_in_K": 296, "least_lattice_thermal_conductivity_at_300_K_by_Cahill's_model_in_W/(m_K)": 0.58, "lattice_thermal_conductivity_at_300_K_by_Slack's_formula_in_W/(m_K)": 9.7}, "notes_on_the_results": {"notes": ["Sound, from the elastic constants by VASP's LAK: in a polycrystal 4.51 km/s lengthwise and 2.69 in shear, from a bulk modulus of 92.9 GPa, a shear modulus of 63.0 GPa and a density of 8.71 g/cm³. Its acoustic impedance is 39.2 MRayl.", "The three waves' speeds in km/s are 4.70, 2.54 and 2.54 along a. Over all directions they range from 2.54 to 4.70.", "Debye temperature: 296 K, from a mean speed of 2.97 km/s, which is over the single crystal's directions and weights the slowest waves most.", "Cahill's model gives 0.58 W/(m K) at 300 K for the conductivity that its lattice would have as a glass, which is roughly the least that it could have.", "Slack's formula gives 9.7 W/(m K) at 300 K, for 16 atoms in the primitive cell and a Grüneisen parameter of 1.38, which is only guessed from Poisson's ratio, 0.22. No scattering of phonons was calculated."]}, "run_times": {"this_calculation": ["The learned potential PET-OMat, finite-difference Hessian to precondition DFT's relaxation, 2 runs (16 atoms): 12 s each on 4 vCPUs (AMD EPYC).", "VASP, LAK relaxation in a fixed cell for the elastic constants, 2 runs (16 atoms, 7×7×7 k-mesh): 33 min (6 steps) and 46 min (5 steps) on 32 vCPUs.", "Together these used 42 vCPU-hours."]}}